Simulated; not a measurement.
{"step": "HfHNCl* → HfHCl* + N*", "face": "HfN(100)", "about": "Part of a network of reactions for the thermal atomic layer deposition of HfN on itself. The slab was cut from the crystal at rev-vdW-DF2's lattice (a = 4.529 Å), and is 6.9 Å thick, with its lowest 50% of atoms held and Hf and N outermost. In rev-vdW-DF2 it had the lowest surface energy of 6 endings with the film's own formula, of 6 low-index faces that aren't polar, each in its smallest cell. In rev-vdW-DF2's tests of this slab with Cl, CO and an adatom, a finer k-mesh than the energies' moved an energy of adsorption by up to 0.02 eV (1.1%), a wider cell (where the site was the same) by 0.01 eV (0.6%), and more held layers by 0.07 eV (3.0%), where the percentages are of those energies' mean size. Its low work function can bring the program's warning of density in the vacuum, but 7.5 Å more vacuum moved the energies of NH₃, NH₂ and Br by at most 0.001 eV (0.1% of their binding). Vibrations are taken on a rigid slab, so by the reduced mass the stretch of a bond to one of its N, other than H's, can be a quarter or more too low.", "method": "Plane-wave PAW DFT in our DFT code. rev-vdW-DF2 made the structures and vibrations, from starts that learned potentials proposed, and r²SCAN+rVV10, optB88-vdW and RPBE are single points on those structures. optB88-vdW is close kin to rev-vdW-DF2, so their agreement shows little, and RPBE has no dispersion, so it binds large fragments too weakly. A star marks what is adsorbed. Each fragment is alone in its cell on a clean face, where a film that grows is crowded and rough. Energies are electronic, with no zero-point energy unless they say so. The slab is Hf40N40, with its lowest 40 atoms held, in a cell of 1.03 nm² by 25 Å, with a dipole correction. Its k-mesh is 2×2 shifted for structures and 3×3 for energies, which are extrapolated from a Gaussian smearing of 0.2 eV. Each energy had a search for lower electronic states. rev-vdW-DF2's also tested for a magnet, and the other methods have spin only where it found one. Wavenumbers are with the slab held still, so by the reduced mass the stretch of a bond to one of its atoms is too low, by up to about half where that atom is much the lighter. Reactants and products are each at their lowest found, and apart, from runs that aren't among those timed here. Atoms count as bonded within 1.22 times the sum of their covalent radii plus 0.1 Å, and hollows of different stacking aren't told apart.", "search": "The learned potential PET-MAD began 18 scans and 40 guesses with the bonds half made, and refined the lowest, which it also tried at 24 other places. Another learned potential climbed from 32 copies of the lowest tops. DFT tried 1 of the lowest paths, and a lower one may exist. Moves between sites and conformers are taken to be faster than the step. One calculator jumped between all these structures, which is the likely cause of any warning on its trajectory's energy.", "known_errors": ["Against 15 barriers of small molecules on Ru, Rh, Ir and NiAl, derived from measurements (three are those of functionals that match molecular beams, one of them RPBE), the mean absolute error was 0.41 eV (46% of the mean size) in rev-vdW-DF2, 0.50 (55%) in r²SCAN+rVV10, 0.35 (39%) in optB88-vdW and 0.16 (18%) in RPBE. On average rev-vdW-DF2 put the 7 from the gas 0.56 eV (77%) too low, the 5 splittings on the surface 0.29 eV (31%) too low and the 3 recombinations 0.28 eV (22%) too high. In rev-vdW-DF2, 29 differences between them of over 0.2 eV (0.87 on average) were 58% off, and 86% had the right sign. So rev-vdW-DF2 missed our pass mark (0.2 eV and 25%, with differences under 50% off and 85% right in sign). RPBE met it. Trends between faces are barely tested. No measured case had a halogen, a precursor or a large ligand, or was on Mo or a silicide.", "In all 26 whole reactions that were checked against tabulated enthalpies (of metal halides, carbonyls and RuO₄), all four methods put the way from the gaseous precursor to the film too far uphill, by a mean 1.6 to 1.9 eV a molecule (47% to 57% of the mean size). Their spread doesn't show this error, and how it's shared among the steps is unknown.", "A random 162 steps were searched again on PET-MAD alone, about three times as hard and from another seed. In rev-vdW-DF2 its top was over 0.1 eV lower (about 14% of a typical barrier) in 24, and that much higher in 11. Only 10 of the lower ones were converged saddles that lead to the products, and those were at most 0.5 eV lower.", "As a test of the program alone, VASP made r²SCAN+rVV10 single points on the same structures for 1099 steps of smaller fragments without spin. Its barriers differed from our DFT code's by a mean 0.004 eV (0.6% of their mean size), and by at most 0.03."], "outcome": "The top is a saddle that was converged on DFT's forces, with a negative curvature along its mode. DFT relaxations from its two sides gave the structures before and after it. Those could stop at 0.05 eV/Å, so either may be a shelf and no true minimum.", "top_above_the_reactants_eV": {"rev-vdW-DF2": 3.1, "r²SCAN+rVV10": 3.15, "optB88-vdW": 3.02, "RPBE": 3.13, "range": "0.13 eV, 4% of their mean size (0.13 eV without RPBE)"}, "reaction_energy_eV": {"rev-vdW-DF2": 2.58, "r²SCAN+rVV10": 2.5, "optB88-vdW": 2.47, "RPBE": 2.55, "range": "0.11 eV, 4% of their mean size (0.11 eV without RPBE)", "signs": "agree"}, "rates": {"about": "By transition-state theory, at kT/h over the highest in free energy of the top and the two sides, with no tunnelling, diffusion or count of equivalent paths. Where two fragments meet, a constant is per site, and is to be multiplied by both coverages. The adsorbate's atoms vibrate harmonically on a rigid slab, with imaginary modes and those under 50 cm⁻¹ raised to that, which understates the entropy of what is loosely bound.", "°C": [200, 300, 400], "forward": {"rev-vdW-DF2_zero_point_change_to_the_top_eV": -0.03, "rev-vdW-DF2_prefactor_over_the_top_at_300_°C_per_s": "4.4e+12", "log10_rate_constant_per_s": {"rev-vdW-DF2": [-20.0, -14.3, -10.3], "r²SCAN+rVV10": [-20.6, -14.8, -10.7], "optB88-vdW": [-19.2, -13.6, -9.7], "RPBE": [-20.4, -14.6, -10.5], "range": [1.4, 1.2, 1.0], "range_without_RPBE": [1.4, 1.2, 1.0]}}, "backward": {"rev-vdW-DF2_zero_point_change_to_the_top_eV": -0.02, "rev-vdW-DF2_prefactor_over_the_top_at_300_°C_per_s": "3.1e+12", "log10_rate_constant_per_s": {"rev-vdW-DF2": [7.2, 8.1, 8.8], "r²SCAN+rVV10": [5.7, 6.9, 7.8], "optB88-vdW": [6.8, 7.8, 8.6], "RPBE": [6.5, 7.6, 8.3], "range": [1.5, 1.2, 1.0], "range_without_RPBE": [1.5, 1.2, 1.0]}}}, "in_rev-vdW-DF2": {"apart": {"HfHNCl*": "Hf to 4 Hf and 1 N; Cl to 1 Hf; H to 1 Hf; N to 1 Hf", "HfHCl*": "Hf to 4 Hf and 1 N; Cl to 1 Hf; H to 1 Hf", "N*": "N to 2 Hf"}, "along_the_path": {"before": {"eV_against_the_top_on_the_structures_mesh": -3.05, "parting_Hf1–N4_Å": 1.86, "bonded": "Hf to 4 Hf and 1 N; Cl to 1 Hf; H to 1 Hf; N to 1 Hf"}, "top": {"eV_against_the_top_on_the_structures_mesh": 0.0, "parting_Hf1–N4_Å": 2.89, "bonded": "Hf to 4 Hf and 1 N; Cl to 1 Hf; H to 1 Hf; N to 2 Hf"}, "after": {"eV_against_the_top_on_the_structures_mesh": -0.35, "parting_Hf1–N4_Å": 3.86, "bonded": "Hf to 4 Hf and 1 N; Cl to 1 Hf; H to 1 Hf; N to 2 Hf"}}, "at_the_top": {"bonds_to_the_slab_Å": {"Hf1–N(s)": [2.08], "Hf1–Hf(s)": [2.85, 3.07, 3.18, 3.35], "Cl2–Hf(s)": [2.69], "H3–Hf(s)": [2.02], "N4–Hf(s)": [2.03, 2.09]}, "own_bonds_Å": {"Hf1–Cl2": 2.48, "Hf1–H3": 1.97}, "bader_charge_e": -1.42, "bader_charges_e": {"Hf1": 1.34, "Cl2": -0.74, "H3": -0.62, "N4": -1.4}, "work_function_eV": {"clean": 2.87, "with_it": 3.57}, "d_band_centre_of_the_bonded_atoms_when_clean_eV": 1.44, "largest_move_of_a_slab_atom_Å": 0.54, "wavenumbers_cm-1": "66i 70 87 147 160 247 277 324 525 567 1107 1359", "structure_Å": "Hf1 0.00 0.00 2.05; Cl2 2.27 -0.76 2.69; H3 -1.66 1.04 1.94; N4 -2.02 -2.03 1.62; Hf(s) -0.74 -1.89 0.05; Hf(s) 1.30 2.29 -0.02; Hf(s) -1.81 1.31 -0.06; Hf(s) 2.30 -0.78 0.00; N(s) 0.21 0.21 -0.02; Hf(s) -3.52 -2.65 0.31"}}, "run_times": ["a search for a fragment's poses with the learned potential PET-MAD (84 atoms): 508 s on 16 vCPUs (Intel Xeon).", "a search for a step's saddles with the learned potential PET-MAD (84 atoms): 766 s on 16 vCPUs (AMD EPYC).", "rev-vdW-DF2 search for a saddle and its ends in our DFT code, with the learned potential PET-MAD choosing the steps (84 atoms): 7,184 s on 16 vCPUs (Intel Xeon).", "rev-vdW-DF2 relaxation of a slab in our DFT code (80 atoms): 41 s on 16 vCPUs (AMD EPYC).", "rev-vdW-DF2 single point on a slab in our DFT code, with a search for lower electronic states, 3 runs (80 to 84 atoms): 50 to 1,815 s each on 16 vCPUs (AMD EPYC, Intel Xeon).", "r²SCAN+rVV10 single point on a slab in our DFT code, with a search for lower electronic states, 2 runs (80 to 84 atoms): 185 to 249 s each on 16 vCPUs (AMD EPYC).", "optB88-vdW single point on a slab in our DFT code, with a search for lower electronic states, 2 runs (80 to 84 atoms): 68 to 75 s each on 16 vCPUs (AMD EPYC).", "RPBE single point on a slab in our DFT code, with a search for lower electronic states, 2 runs (80 to 84 atoms): 60 to 75 s each on 16 vCPUs (AMD EPYC).", "searches for saddles and their ends with a learned potential, and not DFT (84 atoms): 16 s on one shared H100.", "rev-vdW-DF2 force constants of an adsorbate by finite differences in our DFT code (84 atoms): 1,199 s on 16 vCPUs (Intel Xeon)."]}